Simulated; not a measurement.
{"formula": "Y6PdZn5", "space_group": "Immm", "property": "surface energy and work function", "of": {"face": "(0 0 1)", "termination": "Y2Zn2, with Y2PdZn at 2.53 Å beneath it as cut"}, "method": {"name": "r²SCAN on a slab", "program": "dft", "known_error": "In our r²SCAN tests, work functions were 0.2 eV too low on average and up to 0.7 (37 faces of 16 crystals), and five elements' mean surface energies within 21% of measurement; compounds' are untested."}, "notes": ["The surface stress is rough: in our test on one face of a metal, it went from 0.8 to 1.9 N/m with the mesh and the thickness.", "The cut breaks 22.5 Y–Zn (3.04 to 3.07 Å) and 11.2 Y–Y (3.59 Å) bonds per nm², for the two new faces together.", "The slab is bare and stoichiometric. A learned potential (PET-OMat) chose its cut and starting positions, from which r²SCAN relaxed it. A reconstruction may have been missed, and no other thickness was tried."], "structure": {"cell": {"a": 5.023, "b": 7.09, "c": 15.081}, "sites": [["Y", "4g", 0, 0.2461, 0], ["Y", "8l", 0, 0.2522, 0.3352], ["Pd", "2b", 0, 0.5, 0.5], ["Zn", "2c", 0.5, 0.5, 0], ["Zn", "4i", 0, 0, 0.1725], ["Zn", "4j", 0.5, 0, 0.3319]], "relaxed_in": "r²SCAN", "starting_structure": "a calculated one from the Alexandria database", "slab": {"atoms": 24, "thickness_A": 15.1, "surface_cell": {"a": 5.02, "b": 7.09, "gamma": 90.0}}}, "values": {"surface_energy_J_per_m2": 1.19, "work_function_eV": 3.59, "tensile_surface_stress_averaged_over_directions_N_per_m": 1.2, "outer_atoms_move_out_from_slab_middle_A": {"Y": 0.04, "Zn": -0.16}}, "ground_state": {"method": "r²SCAN", "program": "dft", "energy_above_hull_meV_per_atom": 2, "magnetic_order": "none"}, "notes_on_the_results": {"notes": ["Another cut of this face gives 1.15 J/m², as the mean of its two sides."]}, "run_times": {"this_property": ["The learned potential PET-OMat, first guess at the structure, which DFT may not use (12 atoms): 6 s on 4 vCPUs (AMD EPYC).", "The learned potential PET-OMat, screening and relaxations of candidate slabs, 3 runs (at most 112 atoms): from 24 s (1 face) to 5.1 min (15 faces) on 16 vCPUs (AMD EPYC), summing to 6.6 min.", "r²SCAN relaxation in a fixed cell, 5 runs (cell with vacuum): from 33 s (24 atoms, 48 k-points, 5 steps) to 80 s (48 atoms, 24 k-points, 5 steps) on 16 vCPUs, summing to 4.9 min.", "r²SCAN single point, 9 runs: from 23 s (24 atoms, 88 k-points, cell with vacuum) to 94 s (24 atoms, 121 k-points, cell with vacuum) on 16 vCPUs, summing to 8.4 min.", "Together these used 5.3 vCPU-hours.", "These runs were for 5 cuts of its faces together."]}}